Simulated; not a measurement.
{"formula": "ScBO3", "space_group": "R-3c", "property": "Raman spectrum", "method": {"name": "harmonic modes at Γ, from force constants, Born charges and Raman tensors by perturbation theory in r²SCAN, with Placzek's formula for a powder's areas at 532 nm and 300 K, off resonance", "program": "The DFT code, with our own scripts for the modes, their symmetries and their areas", "known_error": "In our tests on 40 insulators, half of 110 measured Raman lines were met within 1.4%, and nine in ten within 7%; the line of largest area was the one that is measured strongest in 8 of 10 crystals (whose spectra we took from memory), and no efficiency was set against a measured one."}, "notes": ["Strongest means of largest area. Widths aren't calculated, and a narrow line may stand taller.", "Only a few kinds of bond are examined in naming a mode's motion, so it may also stretch others.", "The remaining notes are on the crystal's structure and ground state.", "The gap in r²SCAN is typically 20 to 30% too narrow, by our tests."], "caution": "Some of these results are doubtful; see the notes after them.", "structure": {"cell": {"a": 4.763, "c": 15.302}, "sites": [["Sc", "6b", 0, 0, 0], ["B", "6a", 0, 0, 0.25], ["O", "18e", 0.2893, 0, 0.25]], "relaxed_in": "r²SCAN", "starting_structure": "a measured one from the Crystallography Open Database"}, "values": {"lines_allowed_by_symmetry": 5, "strongest_line_cm-1": 392, "strongest_line_percent_of_area": 46, "strongest_line_efficiency_1e-9_per_cm_per_sr": 97, "total_efficiency_1e-9_per_cm_per_sr": 210, "lines": [{"frequency_cm-1": 246, "symmetry": "Eg", "area_percent_of_strongest": 17, "kinetic_energy_and_motion": "O 87%; shifts BO₃ groups"}, {"frequency_cm-1": 392, "symmetry": "Eg", "area_percent_of_strongest": 100, "kinetic_energy_and_motion": "O 96%; turns BO₃ groups"}, {"frequency_cm-1": 635, "symmetry": "Eg", "area_percent_of_strongest": 18, "kinetic_energy_and_motion": "O 92%; bends BO₃ groups"}, {"frequency_cm-1": 935, "symmetry": "A1g", "area_percent_of_strongest": 5, "kinetic_energy_and_motion": "O 100%; stretches B–O symmetrically"}, {"frequency_cm-1": 1235, "symmetry": "Eg", "area_percent_of_strongest": 79, "kinetic_energy_and_motion": "B 76%, O 24%; stretches B–O antisymmetrically"}], "optical_modes_by_where_symmetry_allows_them": {"Raman": "A1g + 4Eg", "infrared": "3A2u + 5Eu", "neither Raman nor infrared": "2A1u + 3A2g"}, "mean_electronic_permittivity": 3.63}, "ground_state": {"method": "r²SCAN", "program": "dft", "energy_above_hull_meV_per_atom": 0, "magnetic_order": "none"}, "notes_on_the_results": {"notes": ["The line at 1235 cm⁻¹ is 79% as strong as the strongest, so the calculation's error could make them change places.", "A separate calculation of its harmonic spectrum, by frozen waves, found no imaginary mode at its own wavevectors."]}, "run_times": {"this_property": ["r²SCAN DFPT Γ-point phonons, permittivity and Born charges with their ground state (10 atoms, 108 k-points, further k-points of its own for the field's response): 11 s on 16 vCPUs (AMD EPYC).", "r²SCAN DFPT Raman tensors and χ⁽²⁾ with their ground state (10 atoms, 4×4×4 k-mesh, further k-points of its own for the field's response): 17 s on 16 vCPUs (AMD EPYC).", "Together these used 7.5 vCPU-minutes."]}}